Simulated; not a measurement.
{"step": "RhCl(CO)* → RhCl* + CO*", "face": "Rh(111)", "about": "Part of a network of reactions for the thermal atomic layer deposition of Rh on itself. The slab was cut from the crystal at rev-vdW-DF2's lattice (a = 3.811 Å), and is 6.6 Å thick, with its lowest 50% of atoms held. In rev-vdW-DF2's tests of this slab with Cl, CO and an adatom, a finer k-mesh than the energies' moved an energy of adsorption by up to 0.01 eV (0.6%), a wider cell (where the site was the same) by 0.04 eV (2.1%), and more held layers by 0.06 eV (3.0%), where the percentages are of those energies' mean size. The clean slab has no moment in rev-vdW-DF2, but r²SCAN+rVV10 has a magnetic state that is 3 meV an atom lower, which isn't used.", "method": "Plane-wave PAW DFT in our DFT code. rev-vdW-DF2 made the structures and vibrations, from starts that learned potentials proposed, and r²SCAN+rVV10, optB88-vdW and RPBE are single points on those structures. optB88-vdW is close kin to rev-vdW-DF2, so their agreement shows little, and RPBE has no dispersion, so it binds large fragments too weakly. A star marks what is adsorbed. Each fragment is alone in its cell on a clean face, where a film that grows is crowded and rough. Energies are electronic, with no zero-point energy unless they say so. The slab is Rh64, with its lowest 32 atoms held, in a cell of 1.01 nm² by 22.5 Å, with a dipole correction. Its k-mesh is 2×2 shifted for structures and 3×3 shifted for energies, which are extrapolated from a Gaussian smearing of 0.2 eV. Each energy had a search for lower electronic states. rev-vdW-DF2's also tested for a magnet, and the other methods have spin only where it found one. Wavenumbers are with the slab held still, so by the reduced mass the stretch of a bond to one of its atoms is too low, by up to about half where that atom is much the lighter. Reactants and products are each at their lowest found, and apart, from runs that aren't among those timed here. Atoms count as bonded within 1.22 times the sum of their covalent radii plus 0.1 Å, and hollows of different stacking aren't told apart.", "search": "The learned potential PET-MAD began 18 scans and 40 guesses with the bonds half made, and refined the lowest, which it also tried at 24 other places. Another learned potential climbed from 32 copies of the lowest tops. DFT tried 4 of the lowest paths, and a lower one may exist. Moves between sites and conformers are taken to be faster than the step. One calculator jumped between all these structures, which is the likely cause of any warning on its trajectory's energy.", "known_errors": ["Against 15 barriers of small molecules on Ru, Rh, Ir and NiAl, derived from measurements (three are those of functionals that match molecular beams, one of them RPBE), the mean absolute error was 0.41 eV (46% of the mean size) in rev-vdW-DF2, 0.50 (55%) in r²SCAN+rVV10, 0.35 (39%) in optB88-vdW and 0.16 (18%) in RPBE. On average rev-vdW-DF2 put the 7 from the gas 0.56 eV (77%) too low, the 5 splittings on the surface 0.29 eV (31%) too low and the 3 recombinations 0.28 eV (22%) too high. In rev-vdW-DF2, 29 differences between them of over 0.2 eV (0.87 on average) were 58% off, and 86% had the right sign. So rev-vdW-DF2 missed our pass mark (0.2 eV and 25%, with differences under 50% off and 85% right in sign). RPBE met it. Trends between faces are barely tested. No measured case had a halogen, a precursor or a large ligand, or was on Mo or a silicide.", "In all 26 whole reactions that were checked against tabulated enthalpies (of metal halides, carbonyls and RuO₄), all four methods put the way from the gaseous precursor to the film too far uphill, by a mean 1.6 to 1.9 eV a molecule (47% to 57% of the mean size). Their spread doesn't show this error, and how it's shared among the steps is unknown.", "A random 162 steps were searched again on PET-MAD alone, about three times as hard and from another seed. In rev-vdW-DF2 its top was over 0.1 eV lower (about 14% of a typical barrier) in 24, and that much higher in 11. Only 10 of the lower ones were converged saddles that lead to the products, and those were at most 0.5 eV lower.", "As a test of the program alone, VASP made r²SCAN+rVV10 single points on the same structures for 1099 steps of smaller fragments without spin. Its barriers differed from our DFT code's by a mean 0.004 eV (0.6% of their mean size), and by at most 0.03."], "outcome": "The top is a saddle that was converged on DFT's forces, with a negative curvature along its mode. DFT relaxations from its two sides gave the structures before and after it. Those could stop at 0.05 eV/Å, so either may be a shelf and no true minimum.", "top_above_the_reactants_eV": {"rev-vdW-DF2": 0.49, "r²SCAN+rVV10": 0.51, "optB88-vdW": 0.53, "RPBE": 0.63, "range": "0.14 eV, 26% of their mean size (0.04 eV without RPBE)"}, "reaction_energy_eV": {"rev-vdW-DF2": 0.47, "r²SCAN+rVV10": 0.51, "optB88-vdW": 0.5, "RPBE": 0.54, "range": "0.07 eV, 14% of their mean size (0.04 eV without RPBE)", "signs": "agree"}, "rates": {"about": "By transition-state theory, at kT/h over the highest in free energy of the top and the two sides, with no tunnelling, diffusion or count of equivalent paths. Where two fragments meet, a constant is per site, and is to be multiplied by both coverages. The adsorbate's atoms vibrate harmonically on a rigid slab, with imaginary modes and those under 50 cm⁻¹ raised to that, which understates the entropy of what is loosely bound.", "°C": [200, 300, 400], "forward": {"rev-vdW-DF2_zero_point_change_to_the_top_eV": -0.03, "rev-vdW-DF2_prefactor_over_the_top_at_300_°C_per_s": "2.5e+12", "log10_rate_constant_per_s": {"rev-vdW-DF2": [7.5, 8.4, 9.0], "r²SCAN+rVV10": [7.3, 8.3, 8.9], "optB88-vdW": [7.1, 8.1, 8.7], "RPBE": [6.1, 7.2, 8.0], "range": [1.4, 1.2, 1.0], "range_without_RPBE": [0.4, 0.3, 0.3]}}, "backward": {"rev-vdW-DF2_zero_point_change_to_the_top_eV": -0.01, "rev-vdW-DF2_prefactor_over_the_top_at_300_°C_per_s": "2.2e+12", "log10_rate_constant_per_s": {"rev-vdW-DF2": [12.2, 12.2, 12.2], "r²SCAN+rVV10": [12.4, 12.4, 12.4], "optB88-vdW": [12.1, 12.2, 12.2], "RPBE": [11.5, 11.7, 11.8], "range": [0.9, 0.7, 0.6], "range_without_RPBE": [0.3, 0.2, 0.2]}}}, "in_rev-vdW-DF2": {"apart": {"RhCl(CO)*": "Rh to 3 Rh; C to 1 Rh; Cl to 1 Rh", "RhCl*": "Rh to 3 Rh; Cl to 1 Rh", "CO*": "C to 3 Rh"}, "along_the_path": {"before": {"eV_against_the_top_on_the_structures_mesh": -0.17, "parting_Rh1–O3_Å": 2.13, "bonded": "Rh to 3 Rh; C to 3 Rh; Cl to 1 Rh"}, "top": {"eV_against_the_top_on_the_structures_mesh": 0.0, "parting_Rh1–O3_Å": 2.75, "bonded": "Rh to 3 Rh; C to 3 Rh; Cl to 1 Rh"}, "after": {"eV_against_the_top_on_the_structures_mesh": -0.02, "parting_Rh1–O3_Å": 3.21, "bonded": "Rh to 3 Rh; C to 3 Rh; Cl to 1 Rh"}}, "at_the_top": {"bonds_to_the_slab_Å": {"Rh1–Rh(s)": [2.47, 2.52, 2.71], "C2–Rh(s)": [2.04, 2.06, 2.1], "Cl4–Rh(s)": [2.4]}, "own_bonds_Å": {"C2–O3": 1.21, "Rh1–Cl4": 2.29}, "bader_charge_e": -0.48, "bader_charges_e": {"Rh1": 0.29, "C2": 0.66, "O3": -1.06, "Cl4": -0.37}, "work_function_eV": {"clean": 5.43, "with_it": 5.51}, "d_band_centre_of_the_bonded_atoms_when_clean_eV": -1.77, "largest_move_of_a_slab_atom_Å": 0.12, "wavenumbers_cm-1": "72i 72 84 107 153 165 195 265 306 322 383 1609", "structure_Å": "Rh1 0.00 0.00 2.02; C2 2.88 -0.26 1.40; O3 2.69 -0.18 2.59; Cl4 -2.01 1.02 2.42; Rh(s) -1.12 -1.05 0.01; Rh(s) 1.56 -1.03 0.06; Rh(s) 0.24 1.40 0.00; Rh(s) 4.29 -1.02 0.12; Rh(s) 2.94 1.36 0.06; Rh(s) -2.48 1.33 0.09"}}, "run_times": ["a search for a fragment's poses with the learned potential PET-MAD (68 atoms): 409 s on 16 vCPUs (AMD EPYC).", "a search for a step's saddles with the learned potential PET-MAD (68 atoms): 589 s on 16 vCPUs (AMD EPYC).", "rev-vdW-DF2 search for a saddle and its ends in our DFT code, with the learned potential PET-MAD choosing the steps, 2 runs (68 atoms): 510 to 655 s each on 16 vCPUs (AMD EPYC).", "rev-vdW-DF2 relaxation of a slab in our DFT code (64 atoms): 27 s on 16 vCPUs (AMD EPYC).", "rev-vdW-DF2 single point on a slab in our DFT code, with a search for lower electronic states, 3 runs (64 to 68 atoms): 21 to 330 s each on 16 vCPUs (AMD EPYC).", "r²SCAN+rVV10 single point on a slab in our DFT code, with a search for lower electronic states, 2 runs (64 to 68 atoms): 103 to 176 s each on 16 vCPUs (AMD EPYC).", "optB88-vdW single point on a slab in our DFT code, with a search for lower electronic states, 2 runs (64 to 68 atoms): 43 to 64 s each on 16 vCPUs (AMD EPYC).", "RPBE single point on a slab in our DFT code, with a search for lower electronic states, 2 runs (64 to 68 atoms): 26 to 45 s each on 16 vCPUs (AMD EPYC).", "searches for saddles and their ends with a learned potential, and not DFT (68 atoms): 15 s on one shared H100.", "rev-vdW-DF2 force constants of an adsorbate by finite differences in our DFT code (68 atoms): 350 s on 16 vCPUs (AMD EPYC)."]}